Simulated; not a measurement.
{"formula": "CuScS2", "space_group": "P2/m", "property": "Bader charges", "method": {"name": "r²SCAN, with Bader's analysis of the density", "program": "our DFT code", "known_error": "In our tests on over 100 crystals, our DFT code's and VASP's mean charges of an element differed by 0.01 e in the median, and by about 0.3 e at most, in perchlorates, where our DFT code's match a calculation with all the electrons."}, "notes": ["A Bader charge is not an oxidation state: in a salt it's usually smaller, and in an alloy it also counts how the atoms share the space.", "Our own script averages the atoms' charges, and gives any maximum of the density on a bond between two like atoms of a non-metal or metalloid to those atoms.", "The remaining notes are on the crystal's structure and ground state.", "r²SCAN puts Cu's and Ag's filled d levels too high, so such a compound's gap is typically 0.6 to 1.1 eV too narrow, and can close."], "structure": {"cell": {"a": 6.049, "b": 3.728, "c": 6.44, "beta": 90.01}, "sites": [["Cu", "2m", 0.3839, 0, 0.3239], ["Sc", "1a", 0, 0, 0], ["Sc", "1f", 0, 0.5, 0.5], ["S", "2m", 0.238, 0, 0.667], ["S", "2n", 0.2416, 0.5, 0.165]], "relaxed_in": "r²SCAN", "starting_structure": "a calculated one from the Alexandria database"}, "values": {"mean_charges_e": {"Cu": 0.54, "Sc": 1.84, "S": -1.19}, "mean_basin_volumes_Å3": {"Cu": 12.9, "Sc": 10.0, "S": 24.8}}, "ground_state": {"method": "r²SCAN", "program": "our DFT code", "energy_above_hull_meV_per_atom": 0, "magnetic_order": "none"}, "run_times": {"this_property": ["Our DFT code, r²SCAN single point with Bader charges (8 atoms, 240 k-points): 16 s on 4 vCPUs (AMD EPYC)."]}}